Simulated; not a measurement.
{"formula": "Ni3(BO3)2", "space_group": "Pnnm", "property": "the electronic and static permittivities, Born charges and optical vibrations at Γ", "method": {"name": "the dielectric response, starting from the crystal as relaxed in r²SCANh", "program": "our DFT code", "run_in": "r²SCAN, with HSE06's ε∞", "as_run": ["A magnet's response isn't set up here in r²SCANh, so the crystal was relaxed again in r²SCAN. Its cell is then 0.3% larger, and its gap on the k-mesh is 2.53 eV."], "in_general": "Perturbation theory gives the electronic permittivity and, except in most magnets, the Born charges. Where it can't take the ground state's functional, another stands in. Harmonic vibrations give the ions' part. Against measurements, r²SCAN's electronic permittivity was typically 5% off (HSE06's 2%), at worst 31% high or 66% low, and the top frequency 3%. Across 120 crystals, r²SCAN's static permittivity was typically 4% off below 20, and 21% above. Our DFT code gives the electrons' response and force constants. A repeat uses VASP. Our own scripts take slopes where runs give only forces or Berry phases, impose symmetry and sum rules, find the modes, and apply Gonze and Lee's formulas.", "caveats": ["Our DFT code calculated the vibrations at Γ and the Born charges in r²SCAN, from the forces and the Berry phases with atoms moved, for the relaxed crystal, in its magnetic order and averaged over that order's domains. Perturbation theory here doesn't take that functional with spin, so the electronic permittivity is HSE06's, on the same structure. In our tests HSE06's electronic permittivity was 5% below the measured one in MnO, and 7 to 25% below PBEsol+U's in four oxides."]}, "notes": ["A magnet's response isn't set up here in r²SCANh, so the crystal was relaxed again in r²SCAN. Its cell is then 0.3% larger, and its gap on the k-mesh is 2.53 eV.", "Our DFT code calculated the vibrations at Γ and the Born charges in r²SCAN, from the forces and the Berry phases with atoms moved, for the relaxed crystal, in its magnetic order and averaged over that order's domains. Perturbation theory here doesn't take that functional with spin, so the electronic permittivity is HSE06's, on the same structure. In our tests HSE06's electronic permittivity was 5% below the measured one in MnO, and 7 to 25% below PBEsol+U's in four oxides."], "values": {"electronic_permittivity": "3.62 (in HSE06, on the structure from r²SCAN)", "static_permittivity": 7.2, "refractive_index": "1.902 (in HSE06, on the structure from r²SCAN)", "birefringence": "0.056 (in HSE06, on the structure from r²SCAN)", "lowest_optical_vibration_at_Γ_in_cm⁻¹": "130 (in r²SCAN)", "highest_vibration_at_Γ_without_the_longitudinal_shift_in_cm⁻¹": "1273 (in r²SCAN)", "highest_vibration_at_Γ_with_the_longitudinal_shift_in_cm⁻¹": 1410}, "structure": {"cell": {"a": 4.447, "b": 5.387, "c": 8.271}, "sites": [["Ni", "2a", 0, 0, 0], ["Ni", "4f", 0, 0.5, 0.1835], ["B", "4g", 0.4577, 0.2537, 0], ["O", "4g", 0.2462, 0.6764, 0], ["O", "8h", 0.201, 0.7016, 0.3595]], "relaxed_in": "r²SCANh", "starting_structure": "a measured one from the Crystallography Open Database"}, "notes_on_the_results": {"notes": ["Electronic permittivity ε∞, with the ions held: 3.74 along a, 3.59 along b and 3.53 along c, with a mean of 3.62. Well below the gap and above the vibrations, the mean gives a refractive index of 1.902, and the birefringence is 0.056.", "Born charges in e, as means over directions: Ni1 +1.93 (principal values +1.31, +1.99 and +2.51), Ni2 +2.15 (principal values +1.94, +2.17 and +2.32), B +2.31 (principal values +1.23, +2.34 and +3.35), O1 −1.89 (principal values −2.70, −1.72 and −1.27), O2 −1.76 (principal values −2.14, −1.68 and −1.48).", "Static permittivity, with the ions free and the cell held: 7.65 along a, 7.52 along b and 6.46 along c, with a mean of 7.21. Of the 3.59 that the ions add to the mean, 0.64 comes from the vibration at 337 cm⁻¹ (kinetic energy 59% O and 33% Ni), 0.59 from that at 368 cm⁻¹ (50% Ni and 44% O) and 0.58 from that at 324 cm⁻¹ (50% O, 36% Ni and 15% B). The lowest vibration that adds 0.1 or more is at 254 cm⁻¹ (89% Ni), and adds 0.19. The polar vibrations' mean frequency, weighted by what each adds and taken over inverse squares, is 383 cm⁻¹. That leaves out those under 254 cm⁻¹, which together add only 0.09.", "Optical vibrations at Γ, without the longitudinal shift, run from 130 to 1273 cm⁻¹, and number 63. The lowest one's kinetic energy is 57% Ni and 36% O, and the highest one's 74% B and 26% O. With the field that a long polar wave brings, the highest frequency in any direction is 1410 cm⁻¹.", "For comparison, the crystal was relaxed again and calculated wholly in PBEsol, with a U of 6.2 eV on Ni. Its volume there is 0.8% larger. That gives a mean electronic permittivity of 3.99 and a static one of 7.82, with the lowest vibration at 129 cm⁻¹."]}, "run_times": {"this_calculation": ["Our DFT code, r²SCAN single point, 2 runs (44 atoms, spin-polarised): 13 s (24 k-points) and 47 s (120 k-points) on 16 vCPUs (AMD EPYC).", "Our DFT code, r²SCAN relaxation (44 atoms, 24 k-points, spin-polarised, 4 steps): 59 s on 16 vCPUs (AMD EPYC).", "Our DFT code, r²SCAN single point with band energies, 3 runs (44 atoms, 120 k-points, spin-polarised): from 59 s (bands at 17 k-points) to 95 s (bands at 66 k-points) on 16 vCPUs (AMD EPYC), summing to 3.9 min.", "Our DFT code, r²SCAN finite-difference Γ-point phonons with their ground state (44 atoms, 45 k-points, spin-polarised): 65 min on 16 vCPUs (AMD EPYC).", "Our DFT code, r²SCAN single point with Berry-phase polarisation, 34 runs (44 atoms, 72 k-points, spin-polarised): 2.9 to 13 min each on 16 vCPUs, summing to 3.3 h.", "Our DFT code, HSE06 single point (44 atoms, 12 k-points, spin-polarised): 7.2 min on 16 vCPUs (AMD EPYC).", "Our DFT code, HSE06 DFPT permittivity and Born charges with their ground state (44 atoms, 12 k-points, spin-polarised): 76 min on 32 vCPUs (Intel Xeon).", "Our DFT code, PBEsol+U single point (44 atoms, 24 k-points, spin-polarised): 30 s on 4 vCPUs (AMD EPYC).", "Our DFT code, PBEsol+U single point (44 atoms, 120 k-points, spin-polarised): 89 s on 16 vCPUs (Intel Xeon).", "Our DFT code, PBEsol+U relaxation (44 atoms, 24 k-points, spin-polarised, 6 steps): 58 s on 16 vCPUs (AMD EPYC).", "Our DFT code, PBEsol+U single point with band energies, 3 runs (44 atoms, 120 k-points, spin-polarised): from 56 s (bands at 15 k-points) to 72 s (bands at 71 k-points) on 16 vCPUs (AMD EPYC), summing to 3.1 min.", "Our DFT code, PBEsol+U DFPT Γ-point phonons, permittivity and Born charges with their ground state (44 atoms, 24 k-points, 96-point k-mesh for the field's response in a reduced basis, spin-polarised): 60 min on 16 vCPUs (AMD EPYC).", "Together these used 132 vCPU-hours."]}}